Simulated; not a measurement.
{"formula": "SrRh3Sn2", "space_group": "P6/mmm", "property": "plasma frequency and Fermi velocity", "method": {"name": "r²SCAN", "program": "The DFT code and BoltzTraP2 26.3.1", "known_error": "In our tests on 28 metals, its plasma frequencies missed the measured ones by 13% in the median and were mostly too high, most of all in the magnets Fe and FeSn, at 1.7 and 2.6 times the measured."}, "notes": ["BoltzTraP2 interpolated the bands from 144 irreducible k-points. The sums over the Fermi surface are at 300 K, without spin–orbit coupling. The plasma frequency is Drude's, unscreened. All electrons are taken to have one mean free path λ, which isn't calculated. Correlations that make electrons heavier are left out."], "values": {"plasma_frequency_eV": 4.01, "rms_fermi_velocity_1e5_m_per_s": 6.22, "resistivity_times_mean_free_path_1e-16_ohm_m2": 20.7, "lowest_plasma_frequency_eV": 2.38, "highest_plasma_frequency_eV": 6.07, "resistivity_times_mean_free_path_along_best_axis_1e-16_ohm_m2": 9.91, "resistivity_times_mean_free_path_along_worst_axis_1e-16_ohm_m2": 45.4}, "structure": {"cell": {"a": 5.93, "c": 4.009}, "sites": [["Sr", "1a", 0, 0, 0], ["Rh", "3g", 0.5, 0, 0.5], ["Sn", "2c", "1/3", "2/3", 0]], "relaxed_in": "r²SCAN", "starting_structure": "a calculated one from the Alexandria database"}, "ground_state": {"method": "r²SCAN", "program": "dft", "energy_above_hull_meV_per_atom": 0, "magnetic_order": "none"}, "notes_on_the_results": {"notes": ["The plasma frequency is 2.38 eV in the ab plane and 6.07 along c, with a root mean square of 4.01. On their own k-mesh, these sums have 0.32 states per eV and atom at the Fermi level.", "The resistivity times λ is 45.4 × 10⁻¹⁶ Ω m² in the ab plane and 9.91 along c, with a harmonic mean of 20.7."]}, "run_times": {"this_property": ["r²SCAN single point with band energies, 2 runs (6 atoms, 490 k-points): 19 s (bands at 70 k-points) and 25 s (bands at 144 k-points) on 4 vCPUs (AMD EPYC).", "r²SCAN single point with band energies (6 atoms, 490 k-points, bands at 320 k-points): 12 s on 16 vCPUs (AMD EPYC).", "BoltzTraP2, band interpolation and Boltzmann transport, 2 runs (6 atoms, 4 bands): 4 s (70 irreducible k-points) and 5 s (144 irreducible k-points) on 4 vCPUs (AMD EPYC).", "Together these used 6.7 vCPU-minutes."]}}